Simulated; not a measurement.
{"formula": "BiZn2VO6", "space_group": "P-1", "property": "point defect", "of": {"defect": "Cr on Zn's site", "site": ["Zn", "2i", 0.2792, 0.3876, 0.6719]}, "method": {"name": "r²SCAN supercell at one k-point, searched from several starting structures in PBEsol, corrected for its size, and set against HSE06's band edges", "program": "VASP 6.6.1, with our DFT code for the band edges and the permittivity, and pydefect 0.10.1 for the correction", "known_error": "Twenty-nine levels of Ti to Cu, nearly all in tetrahedral semiconductors, were 0.2 eV from measured ones on average, but both in gaps of over 3.5 eV were 0.8 too high; formation energies were 0.5 eV off for Schottky and Frenkel pairs, nearly all in halides, and a like calculation of neutral oxygen vacancies was 0.8 eV off."}, "notes": ["Where Cr has a partly filled d or f shell, its levels are less sure, since r²SCAN misplaces such a shell."], "caution": "Some of these results are doubtful; see the notes after them.", "structure": {"cell": {"a": 5.725, "b": 6.863, "c": 6.897, "alpha": 80.32, "beta": 79.11, "gamma": 80.56}, "sites": [["Bi", "2i", 0.2157, 0.2963, 0.2147], ["Zn", "2i", 0.2762, 0.9082, 0.5885], ["Zn", "2i", 0.2792, 0.3876, 0.6719], ["V", "2i", 0.2284, 0.8052, 0.1148], ["O", "2i", 0.009, 0.3131, 0.8941], ["O", "2i", 0.135, 0.6605, 0.6209], ["O", "2i", 0.1393, 0.9848, 0.279], ["O", "2i", 0.3373, 0.9058, 0.8823], ["O", "2i", 0.3581, 0.1904, 0.494], ["O", "2i", 0.4448, 0.6222, 0.1944]], "relaxed_in": "r²SCAN", "starting_structure": "a calculated one from the Materials Project"}, "values": {"host_band_gap_eV": 4.05, "stable_charges": [4, 3, 2, 1, 0, -1], "transition_levels": [{"charges": "+4/+3", "above_valence_band_eV": 0.37, "below_conduction_band_eV": 3.68}, {"charges": "+3/+2", "above_valence_band_eV": 0.99, "below_conduction_band_eV": 3.05}, {"charges": "+2/+1", "above_valence_band_eV": 2.12, "below_conduction_band_eV": 1.92}, {"charges": "+1/0", "above_valence_band_eV": 2.74, "below_conduction_band_eV": 1.31}, {"charges": "0/-1", "above_valence_band_eV": 3.39, "below_conduction_band_eV": 0.65}], "formation_energy_with_fermi_level_at_valence_band_top_eV": {"+4": -4.27, "+3": -3.9, "+2": -2.91, "+1": -0.79, "0": 1.96, "-1": 5.35}, "formation_energy_with_fermi_level_in_mid_gap_eV": 1.14, "growth_for_these_energies": {"favours_the_defect": "most", "chemical_potentials_from_elements_at_0_K_eV": {"Cr": -2.78, "Zn": -0.9}, "in_equilibrium_with": ["elemental Bi", "solid ZnO from the Materials Project", "solid BiVO₄ from the Materials Project", "solid ZnCr₂O₄ from the Materials Project", "solid Zn₂CrV₃O₈ (structure by analogy)"]}, "unpaired_electrons": {"+4": 0, "+3": 1, "+2": 2, "+1": 3, "0": 4, "-1": 5}, "capture_of_a_carrier": {"charge_before": 1, "captures": "hole", "zero_phonon_line_eV": 2.12, "relaxation_energy_eV": 0.97, "mean_phonon_energy_meV": 73, "huang_rhys_factor": 13.3, "classical_barrier_to_nonradiative_capture_eV": 0.34, "emission_peak_if_radiative_eV": 1.15, "emission_width_at_300_K_eV": 0.67}}, "ground_state": {"method": "r²SCAN", "program": "our DFT code", "energy_above_hull_meV_per_atom": 3, "magnetic_order": "none"}, "notes_on_the_results": {"notes": ["Charges from +4 to −2 were calculated, in a supercell of 80 atoms whose images lie 10.5 Å apart. There, at one mean-value k-point, away from Γ, VASP relaxed 40 defect structures with PBEsol, and then, with r²SCAN, the best at each charge that the defect held. A relaxation stops, often at its first step in the second functional, once it is predicted to gain under 4 meV more in the first or 8 meV in the second, and that gain is counted. One that runs out of steps may have up to 50 meV left. The size correction (after Kumagai and Oba) uses a static permittivity of 12.7 to 18.4 by axis. Of two sites it is on the one that is lowest at a charge of +4, by 0.75 eV in PBEsol. Its other charges were started only there, and on another site its levels may differ.", "Aligned by the mean electrostatic potential, HSE06's valence-band top lies 0.59 eV below r²SCAN's, and its conduction-band bottom 0.47 eV above r²SCAN's, whose gap is 2.99 eV with the supercell's settings. These values leave out spin–orbit coupling, which narrows the ground state's gap by 0.03 eV. Unless it is said below, a deep level stays put while those edges move, so its depth changes by that edge's shift.", "At a charge of +4, it has 4 O at 1.61 to 1.70 Å, where Zn had 4 O at 1.92 to 2.03 Å. At a charge of +3, with one unpaired electron and 82% of the atoms' spin on one Cr, it has 4 O at 1.65 to 1.77 Å, where Zn had 4 O at 1.92 to 2.03 Å. At a charge of +2, with two unpaired electrons and 93% of the atoms' spin on one Cr, it has 4 O at 1.74 to 1.82 Å, where Zn had 4 O at 1.92 to 2.03 Å. At a charge of +1, with three unpaired electrons and 87% of the atoms' spin on one Cr, it has 4 O at 1.80 to 1.92 Å, where Zn had 4 O at 1.92 to 2.03 Å. At a charge of 0, with four unpaired electrons and 79% of the atoms' spin on one Cr, it has 4 O at 1.90 to 1.97 Å, where Zn had 4 O at 1.92 to 2.03 Å.", "These energies put the crystal 3 meV per atom above its competing phases of other formulas, which is within the functional's error, so it is taken as level with them, which narrows the chemical potentials' range or fixes them.", "At a charge of +1 the defect can capture a hole from the valence-band top, which frees 2.12 eV. The atoms then move, by 2.5 amu^½ Å in mass-weighted distance, and give 0.97 eV to phonons, so the emission peaks at 1.15 eV. Of that relaxation, 0.32 eV is the correction for the cell's size, mostly for the ions' polarisation beyond it. The motion and its forces are only those within the cell. By the forces that set off that motion, the phonons' mean energy is 73 meV, and so the Huang–Rhys factor is 13. That makes the band 0.63 eV wide at half its height in the cold, and 0.67 eV at 300 K. The two states' parabolas cross 0.34 eV up, which is the classical barrier to capture without light. Any error in HSE06's gap passes into these energies. Stiff modes rule the phonons' mean energy, so the Huang–Rhys factor is a lower bound. This isn't the light of a transition within Cr's own d or f shells, which wasn't calculated. The hole is taken from its band's edge, though by this method it first traps itself in this crystal, by 0.45 eV, which would lower the zero-phonon line by as much. In our tests in GaN, this method's emission peaks were 0.15 to 0.9 eV too low.", "O₂ is taken as no richer than at 1000 K and 1 bar, and all else is at 0 K. With the Fermi level less than 1.46 eV above the valence-band top its energy is below zero, so it would form until it had pushed the Fermi level back.", "The size correction reaches 2.1 eV, so the energy at a charge of +4 is less sure. The level (+4/+3) lies inside r²SCAN's own valence band, and would leave the gap if it moved with that edge to HSE06's. By this method, the last hole at a charge of +4 is bound hardly more deeply, if at all, than one that traps itself in the perfect crystal, which gains 0.45 eV with its self-interaction avoided. So it may belong or pass to the host, and that charge may not be stable. By this method, the last electron at a charge of −1 is bound hardly more deeply, if at all, than one that traps itself in the perfect crystal, which gains 0.60 eV with its self-interaction avoided. So it may belong or pass to the host, and that charge may not be stable. Its structure at a charge of −1 isn't described here, and may differ by bonds that are broken or made. Only the nearest neighbours are listed, so longer bonds may be left out. In such a compound of Bi and V, HSE06's gap may be too wide as well as too narrow, and the levels' depths err with it. The edges' error also passes into the formation energies of charged states, and of those with a shallow or localised carrier.", "The remaining notes are on the crystal's structure and ground state.", "Without spin–orbit coupling, a wide gap in r²SCAN of an oxide of Bi is typically within about 10% of the measured edge of absorption."]}, "run_times": {"this_property": ["Our DFT code, r²SCAN single point (20 atoms, 36 k-points): 10 s on 4 vCPUs (Intel Xeon Platinum 8488C).", "Our DFT code, HSE06 single point with band energies (20 atoms, 30 k-points, bands at 5 k-points): 3.4 min on 16 vCPUs (Intel Xeon).", "Our DFT code, r²SCAN single point with band energies (20 atoms, 80 k-points, bands at 4 k-points): 7 s on 16 vCPUs (Intel Xeon).", "Our DFT code, r²SCAN DFPT Γ-point phonons, permittivity and Born charges with their ground state (20 atoms, 36 k-points, further k-points of its own for the field's response): 37 s on 16 vCPUs (AMD EPYC).", "pydefect, finite-size charge corrections, 40 runs: 2 to 4 s each on 4 vCPUs, summing to 99 s.", "Its runs, timed or not, include those on the perfect crystal, and any on an element, but not those behind its hull of competing phases."]}}